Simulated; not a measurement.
{"material": "Hf0.5Zr0.5O2 with Gd on 6.25% of the cation sites and compensating vacancies on 1.56% of the O sites, as a (001) film at +1% biaxial strain", "wanted": "its permittivity, stiffness and piezoelectric constants", "series": ["Hf0.5Zr0.5O2 with 2 X on cation sites and 1 anion vacancy, in a cell of 32 formula units, as a (001) film at +1% strain: the element X changes", "Hf0.5Zr0.5O2 with 2 Gd on cation sites and 1 anion vacancy, in a cell of 32 formula units, as a (001) film: the strain changes", "Fluorite oxides with 2 Gd on cation sites and 1 anion vacancy, in a cell of 32 formula units, as a (001) film at +1% strain: the host changes"], "method": "Plane-wave PAW DFT in our DFT code, at 0 K, in a neutral periodic cell of 32 formula units, Hf15Zr15Gd2O63, with a smooth cutoff centred at 570 eV (510 in HSE06). Structures were searched with the learned potential PET-MAD, and relaxed on the forces of r²SCAN+rVV10. The cations are in one fixed quasi-random arrangement. Vacancies and guest anions are on the lowest sites that a search of each stress-free phase found. The search for the tetragonal phase leans against forms in which Hf and Zr lose their eighth bond, so such a form can lie lower. The film is a bulk cell with no surfaces, whose plane is held at this strain from the same composition's stress-free polar phase (positive is tensile). It can stretch and shear out of that plane. The other phases are clamped to that plane, each in the lowest of the orientations that fit it best. One that wasn't found may last in an orientation that fits less well. The 4f shell of Gd is held in the core. Values in r²SCAN, PBEsol and LDA are each relaxed again in that functional, on its own lattice. Gaps are between the last filled and the first empty level on four k-points that include Γ, after a search for lower electronic states, and HSE06's are on the r²SCAN+rVV10 structures. Optical permittivities and Born charges are by perturbation theory, on k-points that our DFT code refines. The ions' harmonic response, the stiffness and the Berry phases are by finite differences on the k-point (¼, ¼, ¼).", "definitions": "Permittivities are relative and at fixed strain, stiffnesses are at fixed field, and piezoelectric constants are the proper ones. All are those of one domain, with no part from moving walls, hopping defects or a change of phase. Axes 1, 2 and 3 are x, y and z, which lie along or near each cell's a, b and c. In the polar phase a is the long axis, and c points along the polarisation as counted from the fluorite structure. The tetragonal phase has a cell like the fluorite's, and its fourfold axis is that of its largest shift, which is usually a. d33f is along the normal of the film, with the plane across it clamped. A mean is a third of the trace. Stiffnesses are the slopes of the stress in the strained state, and C13 is that of σ3. The effective polar frequency is that at which one vibration with all the Born charges' strength would give the ions' part of the permittivity. The shifts are means along axis 3, for a field or a strain along it, and linearity is tested only there. Coordinations are Hoppe's effective ones.", "known_errors": ["Mean errors of r²SCAN+rVV10 against measurements at room temperature, with marks that were set beforehand: monoclinic and polar fluorites' static permittivity, 17% on 4 values (mark 25%); bulk yttria-stabilised zirconia's static permittivity, 21% on 4 values (mark 20%) and 44% on 1 change with doping, which misses; doped tetragonal and cubic films' static permittivity, 41% on 6 values (mark 25%), which misses; yttria-stabilised zirconia's optical permittivity, 9% on 1 value (mark 10%).", "For HfO2 and its alloys alone, the sizes were off by these amounts: static permittivity −31 to +145% (8 values).", "For ZrO2 and its alloys alone, the sizes were off by these amounts: static permittivity −11 to +27% (6 values); optical permittivity +9% (1 value).", "Laboratories differ by up to about half on these permittivities. Stiffnesses, piezoelectric constants, strained films and uncompensated vacancies weren't checked against measurements.", "Against denser k-meshes, in one or two doped cells, the semilocal permittivities, stiffnesses and e33 moved by 0.2% at most, and the shears' e by under 2%, but the one k-point splits tetragonal HfO2's two equal principal values by up to 6%.", "In 16 polar cells VASP, along our DFT code's patterns of shifts, differed on average by 2.9% in the ions' part of ε33, 3.7% in e33 and 0.6% in C33.", "In 3 doped hafnias, the standard deviation between two or three quasi-random arrangements was 0 to 2% in the monoclinic phase's mean static permittivity, 1 to 5% in the polar one's, 18 to 39% in the tetragonal one's and 7 to 43% in e33.", "In 5 doped zirconias, the standard deviation between two or three quasi-random arrangements was 0 to 1% in the monoclinic phase's mean static permittivity, 1 to 10% in the polar one's, 2 to 7% in the tetragonal one's and 3 to 32% in e33."], "doubts": ["Some of these results are doubtful; see the notes after them."], "phases": {"polar orthorhombic (Pca2₁)": {"mean_static_permittivity": {"r²SCAN+rVV10": 24.1, "r²SCAN": 25.0, "PBEsol": 25.5, "LDA": 23.8}, "static_permittivity_normal_to_the_film": {"r²SCAN+rVV10": 25.6, "r²SCAN": 26.6, "PBEsol": 26.5, "LDA": 24.8}, "static_permittivity_11_22_33": {"r²SCAN+rVV10": [20.7, 25.9, 25.6], "r²SCAN": [21.2, 27.2, 26.6], "PBEsol": [22.0, 27.9, 26.5], "LDA": [20.8, 25.9, 24.8]}, "mean_optical_permittivity": {"r²SCAN+rVV10": 4.83, "r²SCAN": 4.8, "PBEsol": 5.25, "LDA": 5.26}, "e33_C_per_m2": {"r²SCAN+rVV10": -1.77, "r²SCAN": -1.63, "PBEsol": -1.66, "LDA": -1.82}, "e31_C_per_m2": {"r²SCAN+rVV10": -1.92, "r²SCAN": -2.28, "PBEsol": -1.83, "LDA": -1.38}, "e32_C_per_m2": {"r²SCAN+rVV10": -1.72, "r²SCAN": -1.74, "PBEsol": -1.62, "LDA": -1.54}, "e15_C_per_m2": {"r²SCAN+rVV10": -0.34, "r²SCAN": -0.42, "PBEsol": -0.34, "LDA": -0.23}, "e24_C_per_m2": {"r²SCAN+rVV10": 0.57, "r²SCAN": 0.55, "PBEsol": 0.61, "LDA": 0.64}, "d33f_pm_per_V": {"r²SCAN+rVV10": -5.03, "r²SCAN": -4.59, "PBEsol": -4.85, "LDA": -5.18}, "C11_C22_C33_GPa": {"r²SCAN+rVV10": [324, 370, 357], "r²SCAN": [293, 367, 361], "PBEsol": [313, 357, 346], "LDA": [356, 377, 356]}, "C23_C13_C12_GPa": {"r²SCAN+rVV10": [116, 98, 118], "r²SCAN": [115, 87, 104], "PBEsol": [115, 99, 117], "LDA": [123, 117, 138]}, "C44_C55_C66_GPa": {"r²SCAN+rVV10": [84, 75, 108], "r²SCAN": [82, 67, 102], "PBEsol": [79, 69, 102], "LDA": [84, 79, 112]}, "gap_eV": {"r²SCAN+rVV10": 3.76, "r²SCAN": 3.83, "PBEsol": 3.37, "LDA": 3.33, "HSE06": 4.86}, "lattice_constants_A": {"r²SCAN+rVV10": [5.321, 5.108, 5.064], "r²SCAN": [5.337, 5.121, 5.081], "PBEsol": [5.312, 5.103, 5.056], "LDA": [5.265, 5.065, 5.011]}, "what_explains_them_in_r²SCAN+rVV10": {"angles_deg": [89.7, 90.0, 90.0], "volume_per_cation_site_A3": 34.41, "density_g_per_cm3": 8.095, "by_element": {"Gd": {"coordination": 6.4, "bond_A": 2.303, "bader_charge_e": 2.2, "mean_born_charge_e": 4.02, "shift_against_O_pm_per_MV_per_cm": 1.08, "shift_against_O_pm_per_percent_of_strain": -2.13}, "Hf": {"coordination": 6.7, "bond_A": 2.138, "bader_charge_e": 2.73, "mean_born_charge_e": 5.22, "shift_against_O_pm_per_MV_per_cm": 0.85, "shift_against_O_pm_per_percent_of_strain": -1.22}, "Zr": {"coordination": 6.5, "bond_A": 2.148, "bader_charge_e": 2.69, "mean_born_charge_e": 5.29, "shift_against_O_pm_per_MV_per_cm": 0.9, "shift_against_O_pm_per_percent_of_strain": -1.21}, "O": {"coordination": 3.3, "bond_A": 2.148, "bader_charge_e": -1.36, "mean_born_charge_e": -2.63}}, "mean_stress_in_the_plane_GPa": 4.2, "anions'_mean_polar_shift_A": 0.265, "vacancies'_and_guest_anions'_sites": [{"what": "anion vacancy", "bonded_sites": ["Gd", "Hf", "Zr"], "nearest_dopant_A": 2.1}], "effective_polar_frequency_per_cm": 291, "ions'_part_of_the_permittivity_33": {"linear": 20.8, "between fields of ±1 MV/cm": 20.9}, "with_the_ions_clamped": {"e33_C_per_m2": 0.58, "C33_GPa": 418}, "ions'_part_of_e33_C_per_m2": {"linear": -2.35, "between strains of ±0.5%": -2.35}}}, "tetragonal (P4₂/nmc)": {"orientation": "It has its fourfold axis in the film's plane.", "mean_static_permittivity": {"r²SCAN+rVV10": 31.9, "r²SCAN": 32.1, "PBEsol": 31.8, "LDA": 31.6}, "static_permittivity_normal_to_the_film": {"r²SCAN+rVV10": 38.0, "r²SCAN": 38.9, "PBEsol": 37.9, "LDA": 36.4}, "static_permittivity's_principal_values": {"r²SCAN+rVV10": [20.7, 36.3, 38.7], "r²SCAN": [21.0, 35.3, 40.0], "PBEsol": [22.3, 34.6, 38.5], "LDA": [21.8, 36.0, 37.0]}, "mean_optical_permittivity": {"r²SCAN+rVV10": 4.8, "r²SCAN": 4.76, "PBEsol": 5.2, "LDA": 5.23}, "gap_eV": {"r²SCAN+rVV10": 4.51, "r²SCAN": 4.54, "PBEsol": 4.05, "LDA": 4.04, "HSE06": 5.65}, "lattice_constants_A": {"r²SCAN+rVV10": [5.321, 5.108, 5.082], "r²SCAN": [5.337, 5.121, 5.098], "PBEsol": [5.312, 5.103, 5.077], "LDA": [5.265, 5.065, 5.028]}, "share_of_Hf_and_Zr_with_eight_bonds_of_those_that_vacancies_allow": {"r²SCAN+rVV10": 0.34, "r²SCAN": 0.27, "PBEsol": 0.34, "LDA": 0.53}, "what_explains_them_in_r²SCAN+rVV10": {"angles_deg": [89.8, 92.9, 90.0], "volume_per_cation_site_A3": 34.49, "density_g_per_cm3": 8.076, "by_element": {"Gd": {"coordination": 7.5, "bond_A": 2.359, "bader_charge_e": 2.22, "mean_born_charge_e": 4.02, "shift_against_O_pm_per_MV_per_cm": 1.5}, "Hf": {"coordination": 6.3, "bond_A": 2.129, "bader_charge_e": 2.73, "mean_born_charge_e": 5.21, "shift_against_O_pm_per_MV_per_cm": 1.41}, "Zr": {"coordination": 6.1, "bond_A": 2.135, "bader_charge_e": 2.69, "mean_born_charge_e": 5.29, "shift_against_O_pm_per_MV_per_cm": 1.45}, "O": {"coordination": 3.2, "bond_A": 2.144, "bader_charge_e": -1.36, "mean_born_charge_e": -2.63}}, "mean_stress_in_the_plane_GPa": 3.9, "anions'_mean_tetragonal_shift_along_a_b_c_A": [0.29, 0.0, 0.06], "vacancies'_and_guest_anions'_sites": [{"what": "anion vacancy", "bonded_sites": ["Hf", "Hf", "Hf", "Zr"], "nearest_dopant_A": 4.2}], "effective_polar_frequency_per_cm": 244, "ions'_part_of_the_permittivity_33": {"linear": 33.1, "between fields of ±1 MV/cm": 33.4}}}, "monoclinic (P2₁/c)": {"orientation": "It has its long axis (when stress-free) along the film's normal and its twofold axis in the film's plane.", "mean_static_permittivity": {"r²SCAN+rVV10": 18.8, "r²SCAN": 19.3, "PBEsol": 19.8, "LDA": 18.6}, "static_permittivity_normal_to_the_film": {"r²SCAN+rVV10": 15.9, "r²SCAN": 16.5, "PBEsol": 16.7, "LDA": 15.6}, "static_permittivity's_principal_values": {"r²SCAN+rVV10": [15.6, 20.2, 20.7], "r²SCAN": [16.2, 20.7, 21.2], "PBEsol": [16.4, 21.2, 21.7], "LDA": [15.4, 19.9, 20.6]}, "mean_optical_permittivity": {"r²SCAN+rVV10": 4.68, "r²SCAN": 4.65, "PBEsol": 5.07, "LDA": 5.08}, "gap_eV": {"r²SCAN+rVV10": 4.24, "r²SCAN": 4.31, "PBEsol": 3.79, "LDA": 3.73, "HSE06": 5.36}, "lattice_constants_A": {"r²SCAN+rVV10": [5.321, 5.108, 5.261], "r²SCAN": [5.337, 5.121, 5.289], "PBEsol": [5.312, 5.103, 5.267], "LDA": [5.265, 5.065, 5.216]}, "what_explains_them_in_r²SCAN+rVV10": {"angles_deg": [98.8, 90.2, 90.0], "volume_per_cation_site_A3": 35.33, "density_g_per_cm3": 7.884, "by_element": {"Gd": {"coordination": 6.8, "bond_A": 2.301, "bader_charge_e": 2.2, "mean_born_charge_e": 3.95, "shift_against_O_pm_per_MV_per_cm": 0.45}, "Hf": {"coordination": 6.6, "bond_A": 2.13, "bader_charge_e": 2.72, "mean_born_charge_e": 5.13, "shift_against_O_pm_per_MV_per_cm": 0.45}, "Zr": {"coordination": 6.6, "bond_A": 2.145, "bader_charge_e": 2.68, "mean_born_charge_e": 5.22, "shift_against_O_pm_per_MV_per_cm": 0.48}, "O": {"coordination": 3.4, "bond_A": 2.144, "bader_charge_e": -1.35, "mean_born_charge_e": -2.59}}, "mean_stress_in_the_plane_GPa": 2.8, "vacancies'_and_guest_anions'_sites": [{"what": "anion vacancy", "bonded_sites": ["Hf", "Hf", "Zr"], "nearest_dopant_A": 3.6}], "effective_polar_frequency_per_cm": 334, "ions'_part_of_the_permittivity_33": {"linear": 11.4, "between fields of ±1 MV/cm": 11.5}}}}, "changes": {"from": "Hf0.5Zr0.5O2 with Gd on 6.25% of the cation sites and compensating vacancies on 1.56% of the O sites, as a (001) film at 0% biaxial strain", "the polar phase's static permittivity normal to the film": {"r²SCAN+rVV10": 0.7, "r²SCAN": 1.0, "PBEsol": 0.7, "LDA": 0.4, "methods_agree_on_the_sign": "yes"}, "the polar phase's e33, in C/m²": {"r²SCAN+rVV10": -0.26, "r²SCAN": -0.3, "PBEsol": -0.27, "LDA": -0.22, "methods_agree_on_the_sign": "yes"}, "the polar phase's d33 with its plane clamped, in pm/V": {"r²SCAN+rVV10": -0.91, "r²SCAN": -1.01, "PBEsol": -0.94, "LDA": -0.83, "methods_agree_on_the_sign": "yes"}, "the tetragonal phase's static permittivity normal to the film, with its fourfold axis in the film's plane": {"r²SCAN+rVV10": -6.6, "r²SCAN": -1.7, "PBEsol": -3.9, "LDA": -10.9, "methods_agree_on_the_sign": "yes", "note": "In at least one method the other case's tetragonal cell is far from its pure phase."}, "the monoclinic phase's static permittivity normal to the film, with its long axis (when stress-free) along the film's normal and its twofold axis in the film's plane": {"r²SCAN+rVV10": 0.3, "r²SCAN": 0.5, "PBEsol": 0.4, "LDA": 0.2, "methods_agree_on_the_sign": "too close to tell"}}, "r²SCAN+rVV10_structure_of_the_polar_phase": {"cell_A": [[10.643, 0.0, 0.0], [0.0, 10.217, 0.0], [-0.006, 0.059, 10.127]], "fractional_positions": {"Gd": "0.9900 0.9959 0.9975; 0.7630 0.4898 0.7443", "Hf": "0.9850 0.9906 0.5007; 0.0195 0.7574 0.2495; 0.9843 0.4915 0.4962; 0.0147 0.2583 0.7496; 0.7359 0.7593 0.4974; 0.7338 0.2554 0.4979; 0.4985 0.7630 0.7414; 0.5145 0.7577 0.2487; 0.4858 0.4904 0.0038; 0.4870 0.4882 0.5040; 0.5149 0.2550 0.7512; 0.2663 0.9915 0.2483; 0.2360 0.7557 0.9994; 0.2334 0.7576 0.4976; 0.2334 0.2614 0.0038", "Zr": "0.0179 0.7542 0.7476; 0.9869 0.4909 0.0002; 0.0170 0.2599 0.2512; 0.7654 0.9891 0.7454; 0.7670 0.9951 0.2559; 0.7403 0.7680 0.0190; 0.7650 0.4923 0.2496; 0.7344 0.2574 0.0015; 0.4842 0.9923 0.9978; 0.4838 0.9938 0.4975; 0.5146 0.2584 0.2503; 0.2594 0.9927 0.7503; 0.2666 0.4881 0.7497; 0.2678 0.4929 0.2526; 0.2336 0.2559 0.5001", "O": "0.8545 0.8469 0.8712; 0.8859 0.8538 0.6237; 0.8669 0.8569 0.3782; 0.8801 0.8502 0.1341; 0.9373 0.5931 0.8230; 0.8265 0.5958 0.5553; 0.9370 0.5887 0.3130; 0.8122 0.5880 0.0585; 0.8721 0.3437 0.8778; 0.8867 0.3532 0.6206; 0.8626 0.3579 0.3756; 0.8859 0.3618 0.1277; 0.9279 0.0886 0.7997; 0.8130 0.0845 0.5613; 0.9351 0.0913 0.3224; 0.8105 0.0957 0.0808; 0.6115 0.8583 0.8757; 0.6307 0.8866 0.6255; 0.6125 0.8888 0.3764; 0.6335 0.8989 0.1285; 0.5850 0.6434 0.5972; 0.6849 0.6622 0.3203; 0.5725 0.6554 0.0748; 0.6094 0.3863 0.8782; 0.6285 0.3781 0.6195; 0.6154 0.3947 0.3745; 0.6347 0.3919 0.1259; 0.6764 0.1475 0.8272; 0.5674 0.1517 0.5748; 0.6798 0.1590 0.3245; 0.5621 0.1589 0.0722; 0.3611 0.8563 0.8714; 0.3804 0.8571 0.6192; 0.3626 0.8556 0.3708; 0.3891 0.8564 0.1214; 0.4495 0.5923 0.8274; 0.3281 0.5968 0.5766; 0.4371 0.5941 0.3290; 0.3230 0.5931 0.0746; 0.3648 0.3568 0.8758; 0.3862 0.3556 0.6263; 0.3670 0.3590 0.3779; 0.3843 0.3567 0.1263; 0.4312 0.0868 0.8184; 0.3164 0.0912 0.5718; 0.4323 0.0905 0.3205; 0.3166 0.0895 0.0696; 0.1202 0.8808 0.8679; 0.1351 0.8919 0.6200; 0.1140 0.8927 0.3744; 0.1443 0.8848 0.1288; 0.1901 0.6517 0.8237; 0.0742 0.6539 0.5704; 0.1843 0.6579 0.3234; 0.0676 0.6605 0.0704; 0.1169 0.3903 0.8759; 0.1360 0.3917 0.6262; 0.1158 0.3928 0.3760; 0.1390 0.4013 0.1263; 0.1770 0.1540 0.8293; 0.0674 0.1573 0.5711; 0.1856 0.1575 0.3221; 0.0725 0.1743 0.0784"}}, "notes_on_the_results": {"doubts": ["In every method the tetragonal cell has distorted with the cell's own period, and only 27 to 53% of the Hf and Zr that could have eight bonds keep them. That can halve its permittivity."]}, "run_times": ["one phase's search with PET-MAD, and its r²SCAN+rVV10 relaxations in our DFT code, 3 runs (95 atoms): 1,037 to 1,419 s each on 4 vCPUs (AMD EPYC).", "one phase's search with PET-MAD, and its r²SCAN+rVV10 relaxations in our DFT code, 3 runs (95 atoms): 1,572 to 1,652 s each on 8 vCPUs (AMD EPYC).", "one phase's r²SCAN+rVV10 relaxations in our DFT code as a clamped film, with starts and steps from PET-MAD, 3 runs (95 atoms): 212 to 1,191 s each on 8 vCPUs (AMD EPYC, Intel Xeon).", "r²SCAN+rVV10 relaxations and responses to fields and strains, for 3 phases, in our DFT code (95 atoms): 3,041 s on 16 vCPUs (AMD EPYC).", "the phases relaxed again in r²SCAN, in our DFT code, with steps from PET-MAD (95 atoms): 325 s on 8 vCPUs (AMD EPYC).", "r²SCAN relaxations and responses to fields and strains, for 3 phases, in our DFT code (95 atoms): 2,526 s on 16 vCPUs (Intel Xeon 6975P-C).", "the phases relaxed again in PBEsol, in our DFT code, with steps from PET-MAD (95 atoms): 197 s on 8 vCPUs (AMD EPYC).", "PBEsol relaxations and responses to fields and strains, for 3 phases, in our DFT code (95 atoms): 2,238 s on 16 vCPUs (Intel Xeon).", "the phases relaxed again in LDA, in our DFT code, with steps from PET-MAD (95 atoms): 382 s on 8 vCPUs (Intel Xeon).", "LDA relaxations and responses to fields and strains, for 3 phases, in our DFT code (95 atoms): 953 s on 16 vCPUs (AMD EPYC).", "HSE06 single points in our DFT code, with a search for lower electronic states (95 atoms): 1,557 s on 16 vCPUs (Intel Xeon)."]}